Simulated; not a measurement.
{"formula": "MgZr3O", "space_group": "Cmcm", "property": "orbital make-up of the electronic states", "method": {"name": "r²SCAN, with Löwdin's projections of the states", "program": "our DFT code", "known_error": "In our tests on 61 crystals, our DFT code and VASP agreed within 0.05 eV on a centre and 1 point on a share nine times in ten, but another choice of orbitals often changes a share by 10 to 60% of itself, and typically moves a centre by 0.1 eV, or by 0.3 for an early metal's d and 0.7 for a metal's p."}, "notes": ["Our DFT code projects the states on free atoms' orbitals, made orthogonal by Löwdin's method, and our own script averages over energy, so counts and shares are approximate.", "A shell's centre is the mean energy of the middle 80% of its filled states, over all its element's atoms, and its marks are the means around their 10% and 90% points. Its count includes its share of the bonds, so a formally empty shell has one too.", "What a shell has below the lowest energy that is counted, as in the 2s bands of N, O and F, is left out, so its count can be short.", "Energies are from the Fermi level, and states are counted down to −12 eV. A shell may have gaps between its marks, so its centre is a mean and needn't be a level. Weight in a distant band can pull a mark far out, and the centre too.", "Densities of states are of both spins, and are converged to about 5%, except beside narrow peaks and in dips. Those at the Fermi level are averaged over about 0.1 eV, so beside a steep edge they take in its tail.", "The rest of the states lies in shells that aren't named, such as most elements' outer s, or in no orbital, as between the atoms. Most metals' empty p shells aren't projected on, so their neighbours' counts and shares take in part of that weight."], "values": {"filled_shells": {"Zr 4d": {"electrons_per_atom": 3.1, "centre_eV": -1.54, "lower_mark_eV": -5.5, "upper_mark_eV": -0.3}, "O 2p": {"electrons_per_atom": 4.8, "centre_eV": -7.16, "lower_mark_eV": -7.6, "upper_mark_eV": -6.0}}, "states_at_the_fermi_level_per_eV_per_atom": 0.56, "mean_states_per_eV_per_atom_in_ranges_from_the_fermi_level": {"−1.5 to 0 eV": 0.82, "−0.3 to 0 eV": 0.62, "0 to 0.3 eV": 0.55, "0 to 1.5 eV": 0.63}, "shares_at_the_fermi_level_percent": {"Zr 4d": 84, "O 2p": 2, "the rest": 14}, "states_at_the_fermi_level_per_eV_per_atom_of_its_element": {"Zr 4d": 0.78, "O 2p": 0.054}}, "structure": {"cell": {"a": 3.322, "b": 11.809, "c": 9.435}, "sites": [["Mg", "4c", 0, 0.2521, 0.25], ["Zr", "4c", 0, 0.9759, 0.25], ["Zr", "8f", 0, 0.3755, 0.5249], ["O", "4a", 0, 0, 0]], "relaxed_in": "r²SCAN", "starting_structure": "a calculated one from the Alexandria database"}, "ground_state": {"method": "r²SCAN", "program": "our DFT code", "energy_above_hull_meV_per_atom": 85, "magnetic_order": "none"}, "notes_on_the_results": {"notes": ["Within 1.5 eV of the Fermi level the density of states, per eV and atom and averaged over about 0.1 eV, is highest (1.12) at −1.15 eV. It stays above half of that from −2.18 to −0.03 eV, which reaches beyond those 1.5 eV. Within 1.5 eV of the Fermi level it is lowest (0.39) at +0.50 eV."]}, "run_times": {"this_property": ["Our DFT code, r²SCAN single point with density of states (10 atoms, 484 k-points, 3,087-point k-mesh for the density of states): 34 s on 16 vCPUs (AMD EPYC)."]}}